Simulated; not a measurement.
{"formula": "InSb2Se4Br", "space_group": "C2/m", "property": "an insulator's gap by GW with its levels iterated, and r²SCAN's screening held", "method": {"name": "evGW₀, starting from the crystal as relaxed in r²SCAN+rVV10", "program": "VASP 6.6.1; our DFT code", "as_run": ["evGW₀, by VASP on top of our DFT code's G₀W₀, on the structure that r²SCAN+rVV10 relaxed in our DFT code, without spin–orbit coupling or phonons. The levels in G are iterated, while the orbitals and the screening stay r²SCAN's."], "by_quantity": ["band gap, least direct gap: evGW₀"], "in_general": "The quasiparticle levels are put back into the Green's function until they reproduce themselves, while the orbitals and the screening stay r²SCAN's. That suits s and p semiconductors, and fails where r²SCAN's bands are poor. Spin–orbit coupling and phonons are left out. On nine simple solids it missed measured gaps, with phonons' effect removed, by 0.1 eV on average and 0.4 at worst. Our DFT code calculates the first step and VASP the further cycles. Our own scripts extrapolate the first step in plane waves and k-points, add the cycles' change, and interpolate onto denser bands."}, "notes": ["evGW₀, by VASP on top of our DFT code's G₀W₀, on the structure that r²SCAN+rVV10 relaxed in our DFT code, without spin–orbit coupling or phonons. The levels in G are iterated, while the orbitals and the screening stay r²SCAN's."], "values": {"band_gap_by_evGW₀_in_eV": 1.77, "least_direct_gap_by_evGW₀_in_eV": 1.86}, "structure": {"cell": {"a": 20.929, "b": 4.005, "c": 12.056, "beta": 118.65}, "sites": [["In", "4i", 0.1636, 0, 0.4394], ["Sb", "4i", 0.2038, 0, 0.0933], ["Sb", "4i", 0.4523, 0, 0.2222], ["Se", "4i", 0.0381, 0, 0.2162], ["Se", "4i", 0.1798, 0, 0.8594], ["Se", "4i", 0.2877, 0, 0.6556], ["Se", "4i", 0.4015, 0, 0.9768], ["Br", "4i", 0.395, 0, 0.4669]], "relaxed_in": "r²SCAN+rVV10", "starting_structure": "a measured one from the Crystallography Open Database"}, "notes_on_the_results": {"notes": ["Band gap by evGW₀: 1.77 eV, indirect, from a point near k = (0.5, 0, 0.11) to a point near k = (0.67, 0, −0.5). At their nearest, the two edges' k-points lie 0.26 Å⁻¹ apart. The least direct gap is 1.86 eV, at a point near k = (0.52, 0, 0.04). Here k is in the reciprocal axes of the conventional cell.", "Between the two edge states r²SCAN gives a gap of 1.30 eV, one step of GW from it gives 1.70 and evGW₀ gives 1.77.", "One step keeps only the share Z of the correction, 0.76 at the top and 0.78 at the bottom, and iterating the levels restores part of the rest.", "Convergence: the first step is our DFT code's, extrapolated in its k-mesh and basis, with a remainder that is fitted to higher cutoffs in small cells. What the cycles add to it is VASP's, on 3 k-points with the screening cut off at 100 eV. The numerical error is about ±0.11 eV, its largest part from the first step's extrapolations.", "Spin–orbit coupling narrows r²SCAN's gap by 0.07 eV, which isn't included."], "on_the_method": {"caveats": ["The numerical error is about ±0.11 eV, its largest part from the first step's extrapolations."], "uncertainty_of_the_calculation": {"band gap": "0.11 eV"}}}, "run_times": {"this_calculation": ["Our DFT code, G₀W₀@r²SCAN quasiparticle energies with their ground state, 2 runs (16 atoms, 3 k-points): 18 s (1,121 bands, 100 eV screening cutoff) and 71 s (1,227 bands, 105 eV screening cutoff) on 4 vCPUs.", "Our DFT code, G₀W₀@r²SCAN quasiparticle energies with their ground state, 2 runs (16 atoms): 29 s (15 k-points, 1,121 bands, 100 eV screening cutoff) and 56 s (3 k-points, 2,278 bands, 165 eV screening cutoff) on 16 vCPUs.", "Our DFT code, G₀W₀@r²SCAN quasiparticle energies with their ground state (16 atoms, 3 k-points, 4,365 bands, 260 eV screening cutoff): 1.7 min on 60 vCPUs (AMD EPYC).", "Our DFT code, r²SCAN+rVV10 single point with band energies (16 atoms, 24 k-points, bands at 3 k-points): 15 s on 4 vCPUs (Intel Xeon).", "Our DFT code, r²SCAN single point (16 atoms, 24 k-points): 8 s on 4 vCPUs (AMD EPYC).", "Our DFT code, r²SCAN single point (16 atoms, 81 k-points): 7 s on 16 vCPUs (AMD EPYC).", "Our DFT code, r²SCAN single point with band energies, 2 runs (16 atoms, 24 k-points): 10 s (bands at 65 k-points) and 12 s (bands at 33 k-points) on 16 vCPUs.", "Our DFT code, r²SCAN single point with band energies (16 atoms, 24 k-points, bands at 3 k-points): 15 s on 4 vCPUs (Intel Xeon).", "Our DFT code, r²SCAN+SOC single point with band energies (16 atoms, 24 k-points, with a search for the band edges over many further k-points): 31 s on 16 vCPUs (AMD EPYC)."]}}